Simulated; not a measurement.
{"reaction": "GeH3(OiPr) → GeH2 + iPrOH", "what": "Reductive elimination of H–OiPr from isopropoxygermane, in the gas", "ligands": {"OiPr": "isopropoxo"}, "about": "Each species is calculated as one uncharged molecule in vacuum, in its lowest form found, whatever its form in a real solid, liquid or vapour. Molecules are chosen to fill series, and some have never been made.", "series": ["Reductive elimination of H–OiPr from MH3(OiPr), in the gas", "Reductive elimination of H–X from GeH3X, in the gas"], "method": {"program": "The DFT code, in Gaussian basis sets, with all electrons and scalar relativity (X2C).", "structures": "Shapes, conformers and spins were searched with the learned potential OrbMol-v2. The lowest few of each spin were then relaxed in PBE0-D3(BJ), which also gave the harmonic vibrations. That used x2c-TZVPPall on C and H, and the energies' basis on other atoms.", "energies": "Single points on those structures, each with a search for lower electronic states, in x2c-TZVPPall (quadruple zeta from K on) with added diffuse functions, and with no counterpoise correction. Open shells are unrestricted, and so is a singlet where that lowers it. Each species has the spin that is lowest in ωB97M-V, which is the main method. ωB97M(2) is a double hybrid.", "CCSD(T)": "On restricted Hartree–Fock orbitals, in x2c-TZVPPall, plus MP2's change on going to x2c-QZVPPall with added diffuse functions. Hf to Hg instead have cc-pwCVTZ-PP and cc-pwCVQZ-PP, with core potentials. The valence is correlated, with any shells just under it, and the rest is frozen. It isn't extrapolated to a complete basis.", "thermal_terms": "An ideal gas at 1 bar, of rigid rotors with PBE0-D3(BJ)'s unscaled harmonic vibrations. The entropy of modes under about 100 cm⁻¹ is damped by Grimme's formula. Only one conformer counts, so entropies and free energies of floppy molecules are rough. All the methods share these terms, and the spin–orbit shift.", "charges_and_bond_orders": "Intrinsic charges and spin populations come from the DFT code's own form of intrinsic atomic orbitals, and bond orders are Wiberg–Mayer indices in similar orbitals.", "spin_orbit_coupling": "Only degenerate radicals' first-order lowering is counted, from their PBE0 orbitals, or for a free atom from the DFT code's built-in PBE atom."}, "check_against_measurements": "This reaction counts as unchecked, as the check had too few cases like it. On 16 measured enthalpies of reductive elimination (of H2, CH4, SiH4 or a halogen, mostly from groups 13 and 14), ωB97M-V is off by a mean of 11 kJ/mol (3.7%), and passes the marks that were set beforehand.", "check_of_the_search": "Of 139 random reactions that were searched again, with 2.5 times the effort and other random starts, 0 of 263 species and 2 of 32 saddles came out over 4 kJ/mol lower. The largest fall in a barrier was 41 kJ/mol (13%). The reaction enthalpies moved by a mean of 0.1 kJ/mol (0.04%). That leaves out 1 whose repeat hadn't ended.", "products_less_reactants": {"enthalpy_at_298_K_kJ_per_mol": {"ωB97M-V": 162.3, "PBE0-D3(BJ)": 172.3, "r²SCAN-D4": 185.2, "ωB97M(2)": 176.0, "CCSD(T)": 170.1}, "agreement": "The 5 values agree on its sign. They span 23 kJ/mol, or 14% of ωB97M-V's.", "its_parts_kJ_per_mol": {"ωB97M-V electronic energy": 165.1, "spin–orbit shift": 0.0, "PBE0-D3(BJ) zero-point energy": -6.5, "heating to 298 K": 3.8}, "PBE0-D3(BJ)_entropy_at_298_K_J_per_mol_K": 157, "ωB97M-V_Gibbs_energy_at_1_bar_kJ_per_mol": {"298 K": 116, "500 K": 83, "700 K": 50}, "D3(BJ)_dispersion's_part_of_PBE0's_value_kJ_per_mol": 7.8}, "barrier": {"path": "One step, in the reactant's spin, in which a hydrogen moves from the centre to the ligand, which leaves. No other mechanism was searched, and one may be faster.", "search": "It's the lowest found in 24 tries with the learned potential OrbMol-v2, refined in PBE0-D3(BJ). Only the potential's own saddle, which lies close by, was followed downhill to both sides.", "check_against_measurements": "This reaction counts as unchecked, as the check had too few cases like it. A check on 9 measured activation energies (of β-hydride elimination from alkyls of B, Al and Ga, and of the decay of SiH4, Si2H6 and GeH4) missed its marks, as only 5 gave a saddle in PBE0. With ωB97M-V added for such saddles, 9 of the same cases give one, and ωB97M-V is off by a mean of 10 kJ/mol (6.3%), and most on Si2H6, whose saddle lies under its products. Its changes between like molecules are 83% off, and too few are clear for a verdict.", "from_the_separate_reactants_to_the_saddle_without_tunnelling": {"enthalpy_at_298_K_kJ_per_mol": {"ωB97M-V": 231.6, "PBE0-D3(BJ)": 221.5, "r²SCAN-D4": 212.1, "ωB97M(2)": 234.7, "CCSD(T)": 230.5}, "agreement": "The 5 values agree on its sign. They span 23 kJ/mol, or 10% of ωB97M-V's.", "its_parts_kJ_per_mol": {"ωB97M-V electronic energy": 239.9, "spin–orbit shift": 0.0, "PBE0-D3(BJ) zero-point energy": -8.1, "heating to 298 K": -0.2}, "PBE0-D3(BJ)_entropy_at_298_K_J_per_mol_K": -1, "ωB97M-V_Gibbs_energy_at_1_bar_kJ_per_mol": {"298 K": 232, "500 K": 232, "700 K": 232}, "D3(BJ)_dispersion's_part_of_PBE0's_value_kJ_per_mol": -0.3}, "saddle_in_PBE0-D3(BJ)": {"imaginary_wavenumber_cm⁻¹": 1486, "breaking": [{"bond": "Ge–H", "length_Å": 1.612, "order": 0.67}, {"bond": "Ge–O", "length_Å": 1.994, "order": 0.7}], "forming": [{"bond": "O–H", "length_Å": 1.382, "order": 0.27}], "moving_hydrogen's_intrinsic_charge_e": 0.19, "centre's_intrinsic_charge_e": 0.35, "atoms_Å": "Ge 0.000 0.000 0.000; H -0.188 0.040 1.600; H -0.315 1.217 -0.897; H 1.104 -0.773 -0.748; C 1.694 2.983 0.894; C 0.768 2.191 1.791; C 1.008 2.459 3.260; O 0.965 0.800 1.550; H 1.529 2.733 -0.157; H 2.734 2.765 1.143; H 1.525 4.055 1.013; H -0.274 2.453 1.548; H 0.328 1.870 3.877; H 0.853 3.516 3.489; H 2.032 2.192 3.528"}}, "rates": {"method": "Transition-state theory for this one path, with no tunnelling or recrossing. It's capped where the step or its reverse would outrun the collisions of hard spheres 5 Å across. It's the forward rate alone, in the high-pressure limit, so a small molecule at a reactor's pressure can be far slower, and a surface far faster. The rates aren't checked against measurements, and an error of 10 kJ/mol changes one 8-fold at 300 °C. The methods share their entropies, whose error can be tenfold too, and isn't in the spread.", "200 °C": {"log10_of_the_rate_per_s": {"ωB97M-V": -12.6, "PBE0-D3(BJ)": -11.5, "r²SCAN-D4": -10.4, "ωB97M(2)": -12.9, "CCSD(T)": -12.5}, "spread_across_methods_in_powers_of_ten": 2.5, "in_ωB97M-V": {"set_by": "the saddle", "ΔH_kJ_per_mol": 231, "log10_of_the_prefactor_of_exp(−ΔH/RT)_per_s": 12.9}}, "300 °C": {"log10_of_the_rate_per_s": {"ωB97M-V": -8.0, "PBE0-D3(BJ)": -7.1, "r²SCAN-D4": -6.3, "ωB97M(2)": -8.3, "CCSD(T)": -7.9}, "spread_across_methods_in_powers_of_ten": 2.1, "in_ωB97M-V": {"set_by": "the saddle", "ΔH_kJ_per_mol": 231, "log10_of_the_prefactor_of_exp(−ΔH/RT)_per_s": 13.0}}, "400 °C": {"log10_of_the_rate_per_s": {"ωB97M-V": -4.8, "PBE0-D3(BJ)": -4.0, "r²SCAN-D4": -3.3, "ωB97M(2)": -5.1, "CCSD(T)": -4.7}, "spread_across_methods_in_powers_of_ten": 1.8, "in_ωB97M-V": {"set_by": "the saddle", "ΔH_kJ_per_mol": 230, "log10_of_the_prefactor_of_exp(−ΔH/RT)_per_s": 13.0}}}, "species": [{"species": "GeH3(OiPr)", "name": "isopropoxygermane", "formula": "C3H10GeO", "spin": "singlet", "starts_relaxed": {"by the learned potential": 24, "by DFT, until clearly higher": 3}, "in_PBE0-D3(BJ)": {"bonds_to_the_centre": [{"ligand": "H", "count": 1, "distances_Å": {"Ge–H": 1.522}, "bond_order": 0.96, "relaxed_force_constant_N_per_m": 277, "ligand's_intrinsic_charge_e": -0.08}, {"ligand": "H", "count": 2, "distances_Å": {"Ge–H": 1.533}, "bond_order": 0.93, "relaxed_force_constant_N_per_m": 263, "ligand's_intrinsic_charge_e": -0.12}, {"ligand": "OiPr", "count": 1, "distances_Å": {"Ge–O": 1.775}, "bond_order": 0.8, "relaxed_force_constant_N_per_m": 380, "ligand's_intrinsic_charge_e": -0.43}], "angles_degrees": {"H–Ge–H": [110, 111, 112], "H–Ge–O": [105, 108, 111]}, "centre's_charge_e": {"intrinsic": 0.74, "Bader": 1.68}, "dipole_moment_D": 1.1, "highest_filled_level_eV": -7.65, "orbital_gap_eV": 7.44, "zero_point_energy_kJ_per_mol": 318.8, "entropy_at_298_K_J_per_mol_K": 367, "strongest_harmonic_infrared_bands_[cm⁻¹,km/mol]": [[842, 203], [1016, 64], [1164, 105], [2130, 213], [2184, 106]], "atoms_Å": "Ge 0.000 0.000 0.000; H -0.149 -1.448 0.444; H -1.341 0.633 -0.391; H 0.992 0.121 -1.161; C 1.587 2.905 0.607; C 0.537 2.263 1.495; C 0.706 2.659 2.946; O 0.609 0.847 1.436; H 1.451 2.626 -0.440; H 2.584 2.585 0.918; H 1.535 3.994 0.672; H -0.458 2.590 1.156; H -0.058 2.184 3.562; H 0.627 3.742 3.063; H 1.685 2.341 3.308"}}, {"species": "GeH2", "name": "germylene", "formula": "H2Ge", "spin": "singlet", "spins_tried": ["singlet", "triplet"], "starts_relaxed": {"by the learned potential": 18, "by DFT, until clearly higher": 6}, "in_PBE0-D3(BJ)": {"bonds_to_the_centre": [{"ligand": "H", "count": 2, "distances_Å": {"Ge–H": 1.589}, "bond_order": 0.99, "relaxed_force_constant_N_per_m": 214, "ligand's_intrinsic_charge_e": -0.1}], "angles_degrees": {"H–Ge–H": [91]}, "centre's_charge_e": {"intrinsic": 0.2, "Bader": 0.81}, "dipole_moment_D": 0.24, "highest_filled_level_eV": -6.96, "orbital_gap_eV": 3.93, "zero_point_energy_kJ_per_mol": 28.4, "entropy_at_298_K_J_per_mol_K": 220, "strongest_harmonic_infrared_bands_[cm⁻¹,km/mol]": [[932, 56], [1906, 318], [1917, 357]], "atoms_Å": "Ge 0.000 0.000 0.000; H 1.074 0.072 -1.170; H 0.936 -0.985 0.825"}}, {"species": "iPrOH", "name": "isopropanol", "formula": "C3H8O", "smiles": "CC(C)O", "spin": "singlet"}], "run_times": ["search over shapes, conformers and spins, with the learned potential OrbMol-v2, 3 runs (3 to 15 atoms): 16 to 70 s each on 4 vCPUs (AMD EPYC).", "PBE0-D3(BJ) relaxations and vibrations, in the DFT code, 3 runs (3 to 15 atoms): 21 to 147 s each on 4 vCPUs (AMD EPYC).", "single points in four functionals, with PBE0's charges and bond orders, in the DFT code, 4 runs (3 to 15 atoms): 13 to 68 s each on 4 vCPUs (AMD EPYC).", "CCSD(T) in a triple-zeta basis, and MP2 in a quadruple-zeta one, in the DFT code, 2 runs (15 atoms): 76 to 102 s each on 16 vCPUs (AMD EPYC).", "CCSD(T) in a triple-zeta basis, and MP2 in a quadruple-zeta one, in the DFT code (3 atoms): 5 s on 4 vCPUs (AMD EPYC).", "CCSD(T) in a triple-zeta basis, and MP2 in a quadruple-zeta one, in the DFT code (12 atoms): 17 s on 8 vCPUs (AMD EPYC).", "search for the saddle point, with the learned potential OrbMol-v2 (15 atoms): 124 s on 4 vCPUs (Intel Xeon).", "PBE0-D3(BJ) saddle search and vibrations, in the DFT code (15 atoms): 54 s on 4 vCPUs (AMD EPYC)."]}